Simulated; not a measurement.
{"material": "amorphous Hf₅₉La₄₁ oxynitride with 29% N", "family": "amorphous high-κ oxides", "design": {"base": "Hf", "second": "La", "second_percent": 41, "third": null, "third_percent": 0, "fourth": null, "fourth_percent": 0, "nitrogen": 29}, "nominal_atomic_percent": {"Hf": 22.98, "La": 15.97, "N": 17.71, "O": 43.35}, "method": "One cell of this glass, which learned potentials quenched from the melt and DFT then relaxed. One cell's values scatter about the glass's. Springs kept the hot anions from pairing. So fast a quench leaves more disorder than a real glass has, and the composition may really crystallise or unmix. VASP then calculated the cells in r²SCAN+rVV10 at one k-point, without spin. A cell counts as relaxed if no force is over 0.15 eV/Å. A learned potential proposes how the ions follow a strain or a field, and directions in which it slides are pinned. That can leave one cell's modulus a fifth too high. The moduli are Voigt's averages, an upper bound. Neighbours are counted within 1.32 times the cation's usual distance to its three nearest anions, and their means are over the cations. The mean bond length averages each kind of bond's median. The formation energy is from the elements' crystals and molecules, whose runs had their own cutoff and k-meshes, with no correction. The electrons' responses are plain r²SCAN's. The spectrum is of independent electrons on a finer mesh, with the empty bands raised by HSE06's shift. Tauc's line is fitted where α is 30,000 to 200,000 per cm, and no gap is given where it ends well below the cells' lowest transitions. The index is at 633 nm, from ε∞ in a finite field, with that spectrum's dispersion.", "check_against_measurements": {"summary": "Against measurements on dense films and bulk glasses of oxides and oxynitrides, this method's mean error, and its root-mean-square error in a change, were: density 1% low and 5% (45 cases); Young's modulus 18% low and 21% (29 cases); index 1% high and 3% (34 cases); dielectric constant κ 3% low and 37% (76 cases); Tauc gap 13% low and 23% (31 cases, and 1 with no value). Over amorphous materials of all sorts, they were 1% high and 2% for 50 bond lengths, and 1% high and 13% for 53 coordination numbers. No formation energy or thermal conductivity was compared.", "properties": {"density": {"bar": "met", "least_change_taken_as_resolved": "12%"}, "Young's modulus": {"bar": "missed, with an error in a change of 21% (23% among films), against a bar of 11% and 64% for predicting no change", "least_change_taken_as_resolved": "26%"}, "refractive index": {"bar": "missed, with an error in a change of 4.1% among films, against a bar of 3.5% and 19% for predicting no change", "least_change_taken_as_resolved": "7%"}, "dielectric constant κ": {"bar": "missed, with an error in a change of 37% (45% among films), against a bar of 15% and 90% for predicting no change", "least_change_taken_as_resolved": "57%"}, "Tauc gap": {"bar": "missed, with an error in a change of 23%, against a bar of 9% and 39% for predicting no change", "least_change_taken_as_resolved": "26%"}, "mean bond length": {"bar": "missed, with an error in a change of 2.7% among films, against a bar of 2% and 22% for predicting no change", "least_change_taken_as_resolved": "4%"}, "mean coordination number": {"bar": "missed, with an error in a change of 13% (15% among films), against a bar of 10% and 69% for predicting no change", "least_change_taken_as_resolved": "17%"}}}, "known_limit": "In the comparison with measurements, five of nine films with much La or Zr had a calculated κ of 1.6 to 1.8 times the measured one, though two of LaLuO₃ had a third too little. So a rise in κ that comes from adding either may not be real.", "atoms_in_the_cell": {"Hf": 23, "La": 16, "N": 18, "O": 43}, "density_g_per_cm3": 8.122, "youngs_modulus_gpa": 119.483, "mean_coordination": 6.077, "mean_bond_length_angstrom": 2.294, "formation_energy_ev_per_atom": -3.098, "static_dielectric_constant": 24.009, "refractive_index": 2.277, "tauc_gap_ev": 3.499, "bulk_modulus_gpa": 104.346, "shear_modulus_gpa": 45.633, "electronic_dielectric_constant": 4.924, "hse06_gap_between_levels_at_gamma_ev": 3.758, "failures": [], "structure_from_the_learned_potential": {"cubic_cell_side_angstrom": 11.426, "positions_angstrom": {"Hf": [[1.642, 1.741, 10.993], [4.327, 10.594, 0.893], [2.748, 5.136, 6.724], [7.126, 11.062, 11.061], [8.377, 0.918, 7.343], [2.288, 11.409, 6.989], [4.876, 2.321, 1.223], [8.094, 4.09, 1.675], [4.83, 4.152, 3.745], [2.322, 4.131, 1.662], [2.77, 5.023, 9.919], [2.253, 8.249, 8.599], [0.886, 9.72, 11.23], [6.323, 4.011, 6.503], [8.151, 2.339, 4.428], [10.061, 11.231, 9.761], [5.749, 10.116, 8.248], [10.564, 0.222, 4.988], [5.546, 5.715, 0.819], [10.832, 9.333, 3.013], [4.629, 8.208, 10.486], [9.422, 8.584, 8.848], [6.005, 8.71, 2.646]], "La": [[4.509, 8.031, 5.708], [8.571, 7.902, 0.56], [8.465, 6.577, 3.893], [0.418, 2.728, 7.975], [10.815, 5.15, 11.017], [0.458, 7.983, 5.831], [9.61, 5.444, 7.239], [2.284, 7.458, 1.963], [8.201, 9.313, 5.873], [4.61, 1.79, 9.165], [5.198, 0.321, 4.81], [8.094, 2.866, 9.927], [6.622, 6.254, 9.051], [2.137, 0.723, 2.933], [11.34, 4.232, 4.103], [10.175, 1.346, 1.531]], "N": [[10.379, 9.615, 4.993], [5.984, 3.934, 1.967], [8.39, 0.398, 5.32], [5.22, 10.29, 10.396], [11.352, 9.251, 9.465], [6.587, 10.223, 1.438], [1.898, 6.234, 8.421], [6.095, 2.73, 4.819], [2.039, 9.452, 6.994], [8.68, 9.793, 10.458], [0.209, 0.265, 11.075], [4.443, 6.069, 10.482], [11.287, 11.308, 3.057], [3.472, 2.946, 2.95], [4.39, 8.321, 8.407], [6.862, 0.523, 8.606], [4.632, 4.996, 5.732], [1.038, 2.526, 1.422]], "O": [[3.28, 3.84, 8.307], [6.507, 7.549, 10.916], [6.674, 7.977, 4.499], [1.132, 4.103, 6.151], [0.984, 8.281, 3.592], [2.37, 10.226, 1.371], [2.029, 1.171, 8.811], [2.542, 6.831, 5.667], [7.184, 4.84, 11.221], [8.306, 2.96, 6.578], [2.546, 8.644, 10.61], [4.009, 5.683, 2.277], [10.258, 2.17, 4.237], [8.11, 2.115, 2.405], [6.727, 6.848, 2.039], [9.34, 5.772, 1.627], [6.166, 3.678, 8.469], [3.62, 3.507, 0.04], [1.313, 5.385, 2.828], [4.632, 0.593, 2.335], [11.318, 8.562, 1.044], [1.71, 5.621, 0.202], [9.352, 10.561, 7.812], [9.142, 6.773, 9.715], [3.459, 0.927, 0.017], [9.736, 7.732, 7.048], [0.453, 0.81, 6.415], [10.428, 6.001, 5.109], [8.536, 4.296, 3.733], [10.046, 4.176, 9.063], [4.461, 8.441, 1.199], [7.305, 8.666, 8.155], [5.882, 10.005, 6.206], [9.834, 1.537, 8.629], [6.16, 1.671, 11.212], [8.808, 0.895, 11.042], [4.263, 0.144, 7.582], [9.491, 3.391, 0.382], [8.938, 8.597, 2.755], [1.121, 3.493, 10.099], [2.958, 0.449, 5.131], [4.513, 9.438, 3.747], [7.408, 5.696, 6.687]]}}, "structure_relaxed_by_dft": {"cubic_cell_side_angstrom": 11.411, "positions_angstrom": {"Hf": [[1.666, 1.716, 10.977], [4.357, 10.54, 0.942], [2.694, 5.135, 6.665], [7.136, 11.063, 11.039], [8.389, 0.919, 7.345], [2.319, 11.379, 6.994], [4.885, 2.305, 1.223], [8.072, 4.09, 1.683], [4.785, 4.164, 3.729], [2.317, 4.122, 1.613], [2.762, 5.019, 9.862], [2.045, 8.296, 8.655], [0.885, 9.696, 11.276], [6.312, 4.013, 6.491], [8.148, 2.328, 4.421], [10.051, 11.281, 9.764], [5.74, 10.088, 8.256], [10.55, 0.215, 5.0], [5.541, 5.727, 0.784], [10.745, 9.309, 3.013], [4.566, 8.191, 10.45], [9.472, 8.586, 8.847], [6.034, 8.681, 2.667]], "La": [[4.404, 8.08, 5.737], [8.535, 7.873, 0.577], [8.379, 6.541, 3.933], [0.47, 2.717, 7.977], [10.799, 5.17, 11.037], [0.465, 7.971, 5.8], [9.642, 5.404, 7.188], [2.284, 7.437, 1.984], [8.173, 9.275, 5.869], [4.617, 1.788, 9.174], [5.22, 0.329, 4.804], [8.086, 2.916, 9.906], [6.596, 6.34, 8.982], [2.139, 0.712, 2.947], [11.278, 4.252, 4.04], [10.188, 1.379, 1.537]], "N": [[10.361, 9.594, 5.008], [5.961, 3.938, 1.973], [8.385, 0.385, 5.318], [5.211, 10.284, 10.404], [0.108, 9.146, 9.386], [6.581, 10.21, 1.429], [1.909, 6.27, 8.355], [6.095, 2.738, 4.799], [2.171, 9.394, 6.945], [8.742, 9.798, 10.469], [0.223, 0.245, 11.067], [4.446, 6.038, 10.414], [11.25, 11.27, 3.047], [3.44, 2.94, 2.931], [4.477, 8.31, 8.397], [6.906, 0.517, 8.645], [4.617, 4.983, 5.745], [1.029, 2.505, 1.423]], "O": [[3.177, 3.799, 8.24], [6.465, 7.51, 10.932], [6.584, 7.936, 4.547], [1.013, 4.139, 6.151], [0.945, 8.299, 3.561], [2.352, 10.169, 1.375], [2.047, 1.119, 8.836], [2.494, 6.756, 5.497], [7.174, 4.825, 11.224], [8.306, 2.948, 6.577], [2.541, 8.613, 10.642], [3.966, 5.653, 2.238], [10.27, 2.148, 4.215], [8.084, 2.117, 2.401], [6.713, 6.805, 2.069], [9.326, 5.774, 1.645], [6.145, 3.677, 8.456], [3.602, 3.47, 11.408], [1.235, 5.37, 2.716], [4.655, 0.605, 2.352], [11.214, 8.548, 1.039], [1.719, 5.643, 0.143], [9.409, 10.56, 7.82], [9.166, 6.811, 9.759], [3.464, 0.906, 0.078], [9.753, 7.702, 7.061], [0.468, 0.776, 6.429], [10.407, 6.061, 5.049], [8.573, 4.27, 3.743], [10.051, 4.205, 9.046], [4.483, 8.388, 1.218], [7.359, 8.678, 8.17], [5.903, 10.013, 6.214], [9.842, 1.575, 8.619], [6.168, 1.676, 11.2], [8.812, 0.926, 11.01], [4.288, 0.152, 7.582], [9.483, 3.409, 0.398], [8.803, 8.613, 2.821], [1.129, 3.473, 10.102], [2.966, 0.461, 5.145], [4.512, 9.481, 3.695], [7.43, 5.683, 6.625]]}}, "run_times": ["melt and quench on the learned potential PET-MAD-S 1.6 (with VASP's single points, to correct its pressure), 6 runs (100 to 103 atoms): 8,427 to 10,723 s each on 4 vCPUs (AMD EPYC, Intel Xeon).", "r²SCAN+rVV10 relaxation in VASP, 6 runs (100 to 103 atoms): 544 to 3,971 s each on 16 vCPUs (AMD EPYC, Intel Xeon).", "r²SCAN response to a field in VASP, 4 runs (100 to 103 atoms): 3,270 to 4,370 s each on 16 vCPUs (AMD EPYC).", "r²SCAN+rVV10 force constants in VASP, 4 runs (100 to 103 atoms): 1,036 to 1,336 s each on 16 vCPUs (AMD EPYC, Intel Xeon).", "r²SCAN+rVV10 elastic constants in VASP, 6 runs (100 to 103 atoms): 2,015 to 4,732 s each on 16 vCPUs (AMD EPYC, Intel Xeon).", "HSE06 levels in VASP, 4 runs (100 to 103 atoms): 394 to 566 s each on 16 vCPUs (AMD EPYC, Intel Xeon).", "r²SCAN optical spectrum in VASP, 4 runs (100 to 103 atoms): 792 to 1,797 s each on 16 vCPUs (AMD EPYC, Intel Xeon)."]}